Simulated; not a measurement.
{"formula": "Ca2MgInN", "space_group": "P4/mmm", "property": "relaxed structure and formation energy", "method": {"name": "r²SCAN", "program": "dft", "known_error": "On compounds other than oxides and halides in our tests, it missed measured formation enthalpies by 0.06 eV per atom and volumes by 1.6% on average. Its competing phases and elements may have used any of our builds. Put on one zero, their energies agreed within 0.13 meV per atom in nine of ten, but about one magnetic run in fifty ended in another state."}, "notes": ["A learned potential took the relaxation's first steps, and DFT finished it. No distortion of lower symmetry was looked for, except any that an order of spins or orbitals brings, so the crystal may be unstable against one.", "The hull is built from a list of measured and predicted phases of these elements, in the same method. Most of those were relaxed by a learned potential and then loosely by DFT, which in a few left the potential's cell as it was.", "The states at the Fermi level are averaged over about 0.1 eV.", "Our list of phases has no other structure of this formula, so none was compared."], "structure": {"cell": {"a": 5.005, "c": 4.267}, "sites": [["Ca", "2e", 0, 0.5, 0.5], ["Mg", "1a", 0, 0, 0], ["In", "1c", 0.5, 0.5, 0], ["N", "1b", 0, 0, 0.5]], "relaxed_in": "r²SCAN", "before_relaxation": {"source": "a calculated one from the Alexandria database", "space_group": "P4/mmm", "cell": {"a": 5.04, "c": 4.291}, "sites": [["Ca", "2e", 0, 0.5, 0.5], ["Mg", "1a", 0, 0, 0], ["In", "1c", 0.5, 0.5, 0], ["N", "1b", 0, 0, 0.5]]}}, "values": {"formation_energy_eV_per_atom": -0.664, "energy_above_hull_meV_per_atom": 125, "cohesive_energy_eV_per_atom": 3.28, "band_gap_eV": 0.0, "states_at_fermi_level_per_eV_per_atom": 0.56, "unenhanced_sommerfeld_coefficient_mJ_per_K2_per_mol_of_atoms": 1.33, "density_g_per_cm3": 3.62, "volume_Å3_per_atom": 21.37, "magnetic_order": "none", "dimensions_of_bonding": 3, "is_polar": false, "nearest_neighbours_Å": {"Mg–N": 2.13, "Ca–N": 2.5, "Ca–In": 3.29}, "neighbours": {"Ca": "2 N at 2.50 Å (180° apart), 4 Mg at 3.29 Å and 4 In at 3.29 Å", "Mg": "2 N at 2.13 Å (180° apart), 8 Ca at 3.29 Å and 4 In at 3.54 Å", "In": "8 Ca at 3.29 Å and 4 Mg at 3.54 Å [cuboctahedron]", "N": "2 Mg at 2.13 Å (180° apart) and 4 Ca at 2.50 Å [NMg₂Ca₄ octahedron]"}, "shortest_distances_of_other_pairs_Å": {"Ca–Ca": 3.54}, "lowest_mixture_of_other_formulas": [{"formula": "Ca4In2N", "space_group": "I4_1/amd", "share_of_atoms": 0.653, "formation_energy_eV_per_atom": -0.797, "structure_is_from": "the Materials Project"}, {"formula": "Mg3N2", "space_group": "Ia-3", "share_of_atoms": 0.267, "formation_energy_eV_per_atom": -0.922, "structure_is_from": "the Materials Project"}, {"formula": "Ca2Mg3In", "space_group": "P6_3/mmc", "share_of_atoms": 0.08, "formation_energy_eV_per_atom": -0.287, "structure_is_from": "our own calculations"}], "energy_above_that_mixture_meV_per_atom": 125}, "notes_on_the_results": {"notes": ["The formation energy is relative to fcc Ca, hcp Mg, tetragonal In and N₂ molecules.", "No lower state came from starting with parallel or opposed spins. The first, coarse run had moments, which died in the relaxation."]}, "run_times": {"relaxation_and_ground_state": ["The learned potential PET-MAD, first guess at the structure, which DFT may not use (5 atoms): 10 s on 4 vCPUs (Intel Xeon).", "r²SCAN single point, 11 runs: from 8 s (5 atoms, 300 k-points, light settings) to 36 s (10 atoms, 160 k-points, spin-polarised, light settings) on 4 vCPUs (Intel Xeon), summing to 3.0 min.", "r²SCAN relaxation, 3 runs (5 atoms): from 23 s (784 k-points, 4 steps) to 30 s (360 k-points, spin-polarised, 5 steps) on 4 vCPUs (Intel Xeon), summing to 80 s.", "r²SCAN single point with band energies (5 atoms, 384 k-points, bands at 207 k-points): 14 s on 4 vCPUs (Intel Xeon).", "Together these used 19 vCPU-minutes."]}}